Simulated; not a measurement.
{"formula": "Ba2Cu3CmO6", "space_group": "P4/mmm", "property": "Bader charges", "method": {"name": "r²SCAN+U (U = 3 eV on Cu), with Bader's analysis of the density", "program": "our DFT code", "known_error": "In our tests on over 100 crystals, our DFT code's and VASP's mean charges of an element differed by 0.01 e in the median, and by about 0.3 e at most, in perchlorates, where our DFT code's match a calculation with all the electrons."}, "notes": ["Sites are numbered by element in the order of the structure's list, and are given only where an element's atoms differ by 0.05 e or more.", "A Bader charge is not an oxidation state: in a salt it's usually smaller, and in an alloy it also counts how the atoms share the space.", "Our own script averages the atoms' charges, and gives any maximum of the density on a bond between two like atoms of a non-metal or metalloid to those atoms.", "The values leave out spin–orbit coupling.", "The remaining notes are on the crystal's structure and ground state.", "Nearly all the compounds of Cm from which the hull is built are copies of like elements' compounds, so a missing competing phase is likelier than usual.", "In our tests on ten oxides and oxychlorides of divalent Cu, the gap in r²SCAN with a U missed measured ones by 0.4 eV on average, and was from 1.0 too narrow to 0.4 too wide.", "With spin–orbit coupling a gap in r²SCAN+U is usually too narrow, so it needn't be nearer the real one than the gap without.", "r²SCAN+U can choose the wrong magnetic order, or give one to a crystal that really has none."], "caution": "The crystal's structure or ground state is in some doubt; see the notes after the results.", "values": {"mean_charges_e": {"Ba": 1.54, "Cu": 0.86, "Cm": 2.1, "O": -1.29}, "charges_of_unlike_sites_e": {"Cu1": 0.37, "Cu2": 1.1}, "mean_basin_volumes_Å3": {"Ba": 23.8, "Cu": 13.9, "Cm": 15.9, "O": 12.5}}, "structure": {"cell": {"a": 3.891, "c": 11.904}, "sites": [["Ba", "2g", 0, 0, 0.1922], ["Cu", "1c", 0.5, 0.5, 0], ["Cu", "2h", 0.5, 0.5, 0.3549], ["Cm", "1b", 0, 0, 0.5], ["O", "2h", 0.5, 0.5, 0.1521], ["O", "4i", 0, 0.5, 0.3728]], "relaxed_in": "r²SCAN+U (U = 3 eV on Cu)", "starting_structure": "a calculated one, made by putting other elements into a structure from the Materials Project or the Crystallography Open Database, with its cell estimated from like compounds, by learned potentials and a fit to DFT's volumes"}, "ground_state": {"method": "r²SCAN+U", "program": "our DFT code", "energy_above_hull_meV_per_atom": 0, "magnetic_order": "antiferromagnetic"}, "notes_on_the_results": {"notes": ["The remaining notes are on the crystal's structure and ground state.", "The ground state's band edges weren't searched for again with spin–orbit coupling, so its gap with that may be too wide."]}, "run_times": {"this_property": ["Our DFT code, r²SCAN+U single point with Bader charges (24 atoms, 100 k-points, spin-polarised): 90 s on 16 vCPUs (Intel Xeon)."]}}